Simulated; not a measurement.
{"material": "amorphous Zr₆₇B₂₂Nb₁₁", "family": "amorphous metals", "design": {"base": "Zr", "second": "Nb", "second_percent": 11, "third": "B", "third_percent": 22, "fourth": null, "fourth_percent": 0}, "nominal_atomic_percent": {"B": 22.0, "Nb": 11.0, "Zr": 67.0}, "method": "One cell of this glass, which learned potentials quenched from the melt and DFT then relaxed. One cell's values scatter about the glass's. So fast a quench leaves more disorder than a real glass has, and the composition may really crystallise or unmix. VASP then calculated the cells in r²SCAN at one k-point, without spin. A cell counts as relaxed if no force is over 0.15 eV/Å. For the moduli, our DFT code relaxed the atoms of this cell further, to a tolerance of 0.01 eV/Å, in r²SCAN at one k-point, at VASP's volume and with spin treated as in VASP. No atom moved by more than 0.14 Å. Our DFT code then relaxed the atoms again under each of six strains, at ±1%. A cell gives no moduli if an atom then moves by over 0.15 Å. One k-point is coarse for a metal, so a finer mesh could move the moduli either way. The moduli are Voigt's averages, an upper bound. Neighbours are counted within the mean of their solid-angle shells (but within 0.4 Å of the sum of their covalent radii for a pair of B or P with B, Si, P or Ge), and their means are over the atoms. The mean bond length is over all those pairs. The check against measurements used each kind of bond's median instead, and not this mean. The formation energy is from the elements' crystals and molecules, whose runs had their own cutoff and k-meshes, with no correction.", "check_against_measurements": {"summary": "Against measurements on amorphous metals, this method's mean error, and its root-mean-square error in a change, were: density 3% high and 9% (31 cases); Young's modulus 9% low and 17% (58 cases, and 2 with no value). Over amorphous materials of all sorts, they were 1% high and 2% for 50 bond lengths, and 1% high and 13% for 53 coordination numbers. No formation energy or thermal conductivity was compared. Magnetisations were compared almost only for alloys rich in Fe, Co and Ni. The spins start parallel, so a dilute alloy can keep a moment here and really be no ferromagnet, as Co₄₅Y₅₅ did, with 0.12 T. Moduli for which DFT relaxed the atoms under strain, as here, weren't compared with measurements. In those that were, a learned potential proposed how the atoms shift, which relaxes them less fully, and so gives stiffer values. So this record's method is probably further below measured moduli, on average, than that comparison shows.", "properties": {"density": {"bar": "missed, with an error in a change of 9%, against a bar of 5.5% and 80% for predicting no change", "least_change_taken_as_resolved": "10%"}, "Young's modulus": {"bar": "unchecked", "least_change_taken_as_resolved": "22%"}}}, "atoms_in_the_cell": {"B": 23, "Nb": 11, "Zr": 69}, "density_g_per_cm3": 6.478, "youngs_modulus_gpa": 83.156, "mean_coordination": 11.65, "mean_bond_length_angstrom": 3.0, "formation_energy_ev_per_atom": -0.104, "bulk_modulus_gpa": 110.057, "shear_modulus_gpa": 30.259, "failures": [], "structure_from_the_learned_potential": {"cubic_cell_side_angstrom": 12.497, "positions_angstrom": {"B": [[1.218, 1.099, 4.606], [10.124, 9.638, 10.204], [4.629, 9.541, 0.206], [0.145, 3.209, 1.907], [6.556, 2.208, 0.775], [2.895, 10.607, 5.453], [8.194, 4.993, 1.461], [3.757, 8.222, 11.845], [12.274, 10.384, 6.93], [3.164, 0.355, 0.125], [4.929, 4.338, 3.079], [6.846, 6.03, 8.427], [8.906, 7.601, 11.868], [2.745, 10.249, 9.171], [7.846, 3.433, 0.741], [8.799, 12.284, 6.571], [7.066, 8.743, 3.768], [2.443, 2.203, 3.991], [7.616, 7.205, 7.429], [9.462, 3.699, 0.031], [8.791, 10.352, 9.469], [11.386, 12.316, 0.888], [8.581, 9.456, 3.515]], "Nb": [[11.497, 0.836, 2.995], [11.08, 5.875, 5.53], [3.046, 5.823, 12.288], [9.267, 5.64, 3.481], [12.124, 8.355, 5.523], [10.716, 9.089, 12.478], [0.142, 4.818, 0.166], [2.646, 10.244, 11.762], [4.58, 3.185, 4.958], [10.205, 3.566, 2.232], [10.355, 6.061, 0.645]], "Zr": [[3.5, 12.456, 10.123], [5.113, 5.821, 10.201], [2.757, 7.824, 9.674], [3.707, 0.258, 4.823], [11.467, 2.062, 0.017], [1.399, 5.122, 10.061], [0.056, 5.905, 2.805], [8.065, 5.32, 11.264], [9.392, 3.579, 5.601], [9.283, 5.544, 8.085], [5.045, 2.581, 10.999], [7.219, 11.0, 4.764], [8.584, 7.793, 5.303], [5.608, 4.614, 0.731], [10.491, 11.563, 8.225], [1.871, 8.523, 3.805], [9.387, 1.911, 8.086], [0.04, 6.842, 8.07], [10.761, 4.035, 10.353], [10.92, 7.07, 10.469], [4.527, 1.446, 7.699], [3.899, 4.993, 7.71], [4.305, 2.01, 1.94], [3.721, 7.861, 1.785], [0.354, 10.436, 1.583], [9.131, 0.965, 4.288], [5.285, 7.807, 7.483], [5.193, 9.75, 10.217], [6.82, 3.491, 8.56], [4.531, 10.851, 7.351], [7.87, 8.015, 9.678], [9.632, 10.981, 2.054], [3.947, 6.165, 4.82], [8.367, 7.78, 1.731], [11.682, 0.936, 6.163], [1.389, 5.742, 5.761], [4.782, 9.224, 4.644], [8.005, 10.107, 11.82], [6.74, 5.241, 6.039], [2.176, 2.718, 12.209], [12.472, 3.267, 4.327], [0.815, 12.36, 11.624], [10.188, 11.982, 11.207], [7.111, 12.347, 9.283], [12.039, 3.835, 7.514], [6.13, 7.598, 12.311], [2.085, 2.668, 6.308], [0.706, 11.144, 4.629], [6.882, 1.379, 6.076], [8.148, 2.179, 11.069], [10.292, 8.66, 7.835], [6.276, 6.461, 3.199], [2.516, 4.285, 2.604], [6.294, 0.395, 2.892], [3.494, 11.105, 2.036], [8.763, 1.104, 1.143], [6.403, 10.005, 1.941], [2.45, 2.603, 9.224], [0.235, 9.876, 9.689], [1.468, 1.017, 2.091], [7.653, 10.113, 7.357], [1.689, 12.062, 7.524], [0.99, 7.733, 0.055], [2.06, 8.969, 6.932], [10.179, 10.624, 5.261], [10.947, 8.383, 3.006], [5.658, 12.292, 12.378], [7.167, 3.32, 3.132], [12.136, 1.369, 9.366]]}}, "structure_relaxed_by_dft": {"cubic_cell_side_angstrom": 12.47, "positions_angstrom": {"B": [[1.247, 1.097, 4.711], [10.143, 9.654, 10.151], [4.484, 9.489, 0.214], [0.318, 3.373, 1.836], [6.444, 2.097, 0.958], [2.947, 10.565, 5.552], [8.313, 4.663, 1.298], [3.661, 8.178, 11.782], [12.226, 10.352, 6.91], [3.123, 0.395, 0.178], [4.944, 4.339, 3.216], [6.981, 6.051, 8.573], [8.885, 7.447, 11.848], [2.784, 10.237, 9.124], [7.496, 3.352, 0.442], [8.839, 12.252, 6.489], [7.053, 8.778, 3.79], [2.492, 2.218, 4.108], [7.646, 7.253, 7.506], [9.262, 3.614, 0.103], [8.757, 10.322, 9.428], [11.317, 12.41, 0.891], [8.601, 9.39, 3.462]], "Nb": [[11.48, 0.785, 2.998], [11.041, 5.867, 5.38], [2.929, 5.724, 12.063], [9.153, 5.62, 3.349], [12.145, 8.296, 5.332], [10.651, 8.975, 12.427], [0.259, 5.046, 0.107], [2.596, 10.21, 11.62], [4.495, 3.199, 5.049], [10.372, 3.598, 2.313], [10.276, 5.879, 0.535]], "Zr": [[3.544, 12.455, 10.103], [5.071, 5.746, 10.123], [2.612, 7.773, 9.65], [3.721, 0.204, 4.818], [11.462, 2.246, 0.002], [1.205, 4.81, 9.821], [0.142, 5.972, 2.802], [7.906, 5.208, 11.192], [9.261, 3.698, 5.531], [9.32, 5.567, 8.008], [5.447, 2.638, 11.222], [7.315, 11.04, 4.708], [8.528, 7.703, 5.273], [5.456, 4.786, 0.864], [10.444, 11.534, 8.231], [1.978, 8.58, 3.772], [9.398, 1.949, 7.975], [12.409, 6.865, 8.021], [10.629, 4.097, 10.267], [10.955, 7.096, 10.414], [4.552, 1.461, 7.614], [3.626, 5.103, 7.687], [4.273, 1.933, 2.043], [3.729, 7.701, 1.71], [0.225, 10.432, 1.653], [9.208, 1.055, 4.27], [5.293, 7.746, 7.515], [5.182, 9.736, 10.194], [6.811, 3.46, 8.563], [4.606, 10.88, 7.377], [7.924, 8.045, 9.731], [9.555, 10.999, 2.015], [3.833, 6.19, 4.904], [8.225, 7.607, 1.712], [11.688, 0.86, 6.222], [1.297, 5.762, 5.769], [4.844, 9.228, 4.748], [8.07, 10.131, 11.811], [6.61, 5.246, 6.194], [2.183, 2.79, 12.267], [0.048, 3.261, 4.318], [0.838, 12.419, 11.687], [10.301, 11.914, 11.215], [7.098, 12.298, 9.212], [11.925, 3.783, 7.412], [6.082, 7.665, 12.193], [2.041, 2.636, 6.486], [0.751, 11.095, 4.676], [6.833, 1.327, 6.035], [8.393, 1.995, 10.871], [10.284, 8.615, 7.778], [6.154, 6.476, 3.409], [2.569, 4.274, 2.608], [6.3, 0.331, 2.825], [3.404, 11.04, 1.931], [8.773, 1.235, 1.108], [6.249, 9.877, 1.919], [2.88, 2.72, 9.437], [0.236, 9.902, 9.649], [1.502, 1.075, 2.197], [7.649, 10.018, 7.327], [1.726, 12.025, 7.495], [1.015, 7.89, 12.469], [2.011, 8.946, 6.936], [10.204, 10.557, 5.19], [10.82, 8.276, 2.933], [5.576, 12.164, 12.358], [7.132, 3.293, 3.084], [12.223, 1.51, 9.349]]}}, "run_times": ["melt and quench on the learned potential PET-MAD-S 1.6, 6 runs (97 to 103 atoms): 7,190 to 8,065 s each on 4 vCPUs (AMD EPYC).", "tight r²SCAN relaxation in our DFT code, 6 runs (97 to 103 atoms): 33 to 86 s each on 16 vCPUs (AMD EPYC, Intel Xeon).", "r²SCAN relaxations in our DFT code at a strain of each sign, 22 runs (97 to 103 atoms): 57 to 248 s each on 16 vCPUs (AMD EPYC, Intel Xeon)."]}